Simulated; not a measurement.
{"formula": "GaPaTe", "space_group": "I4/mmm", "property": "band gap", "method": {"name": "HSE06, without phonons or spin–orbit coupling", "program": "dft", "known_error": "In our tests HSE06 closed several narrow gaps, of up to 0.3 eV, and an optical one of 0.75 eV. A zero can also be false where the real crystal has a lower symmetry."}, "notes": ["The calculation keeps the crystal's symmetry, so it could miss a gap that needs orbitals or charges to order, or atoms to pair.", "The remaining notes are on the crystal's structure and ground state.", "Few compounds of Pa have been made, so a missing competing phase is likelier than usual.", "DFT can miss strong correlation in the 5f bands of protactinium, so the real states at the Fermi level may be quite different."], "values": {"band_gap_eV": 0.0, "band_gap_with_spin_orbit_eV": null}, "structure": {"cell": {"a": 4.174, "c": 17.037}, "sites": [["Ga", "4c", 0, 0.5, 0], ["Pa", "4e", 0, 0, 0.1258], ["Te", "4e", 0, 0, 0.3187]], "relaxed_in": "r²SCAN+rVV10", "starting_structure": "a calculated one from the Alexandria database"}, "ground_state": {"method": "r²SCAN+rVV10", "program": "dft", "energy_above_hull_meV_per_atom": 42, "band_gap_eV": 0.0, "band_gap_with_spin_orbit_eV": 0.0, "magnetic_order": "none"}, "notes_on_the_results": {"notes": ["HSE06 with spin–orbit coupling wasn't run, since so plain a metal would have no gap with it either."]}, "run_times": {"this_property": ["HSE06 single point with band energies (6 atoms, 147 k-points, bands at 10 k-points): 3.7 min on 16 vCPUs (Intel Xeon).", "HSE06 single point (6 atoms, 147 k-points): 54 s on 16 vCPUs (Intel Xeon).", "Together these used 74 vCPU-minutes."]}}